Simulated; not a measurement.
{"formula": "CaZnGeO4", "space_group": "Cmcm", "property": "Bader charges", "method": {"name": "r²SCAN, with Bader's analysis of the density", "program": "our DFT code", "known_error": "In our tests on over 100 crystals, our DFT code's and VASP's mean charges of an element differed by 0.01 e in the median, and by about 0.3 e at most, in perchlorates, where our DFT code's match a calculation with all the electrons."}, "notes": ["Sites are numbered by element in the order of the structure's list, and are given only where an element's atoms differ by 0.05 e or more.", "A Bader charge is not an oxidation state: in a salt it's usually smaller, and in an alloy it also counts how the atoms share the space.", "Our own script averages the atoms' charges, and gives any maximum of the density on a bond between two like atoms of a non-metal or metalloid to those atoms.", "The remaining notes are on the crystal's structure and ground state.", "The gap in r²SCAN is typically 20 to 30% too narrow, by our tests."], "values": {"mean_charges_e": {"Ca": 1.61, "Zn": 1.31, "Ge": 2.43, "O": -1.34}, "charges_of_unlike_sites_e": {"O1": -1.31, "O2": -1.36}, "mean_basin_volumes_Å3": {"Ca": 11.5, "Zn": 11.2, "Ge": 7.9, "O": 14.7}}, "structure": {"cell": {"a": 6.075, "b": 9.252, "c": 6.37}, "sites": [["Ca", "4a", 0, 0, 0], ["Zn", "4c", 0, 0.3435, 0.25], ["Ge", "4c", 0, 0.6414, 0.25], ["O", "8f", 0, 0.2516, 0.5232], ["O", "8g", 0.2205, 0.5146, 0.25]], "relaxed_in": "r²SCAN", "starting_structure": "a calculated one from the Alexandria database"}, "ground_state": {"method": "r²SCAN", "program": "our DFT code", "energy_above_hull_meV_per_atom": 36, "magnetic_order": "none"}, "run_times": {"this_property": ["Our DFT code, r²SCAN single point with Bader charges (14 atoms, 192 k-points): 21 s on 4 vCPUs (AMD EPYC)."]}}